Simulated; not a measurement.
{"film": "amorphous In–Si oxide (In:Si = 14:1)", "defect": "one added H", "series": "Added H atoms in amorphous In–Si oxide (In:Si = 14:1), from site to site", "method": "Plane-wave PAW DFT in our DFT code, at the one k-point (¼, ¼, ¼) and at the film's own fixed lattice. r²SCAN found the structures, with the middle of a smooth cutoff at 330 eV in the searches and then at 540 eV. HSE06, DD-PBE0 and HISS are single points at those structures, at 510 eV. DD-PBE0 has 1/ε∞ = 0.252 of exact exchange, by the film's calculated ε∞, and HISS is a double range-separated hybrid. An even number of electrons was relaxed without spin, and then tested for a lower magnetic state in r²SCAN, but in the hybrids only at saddles with a narrow gap. \"HSE06, relaxed\" is no single point, but has each structure converged again in HSE06. At each charge DFT relaxed starting structures about the site, and for a full shell that stayed there a learned potential proposed more. The lowest form at the site was taken, which needn't be the lowest in the cell. Where hops were searched, it then settled, step by step, into any lower minimum that it reaches with its electrons kept, either over less than 0.2 eV or, if that minimum is no hop away, by a way no higher than its lowest hop. Values are for the settled form unless they say otherwise. H was searched throughout one sphere, of radius 3.5 Å about an O, so its forms lie at different places. At +1 it's a hydroxyl. At −1 it was searched as H⁻ on metal, and separately as a hydroxyl beside two electrons that metals trap within 4.2 Å of the H, and a level takes the lower of those in each method unless it says otherwise. That second search mostly began by drawing two metals together as the O between them made way, or by making room for a lone pair on any Sn, Sb or Ge. It had no learned potential, hops or settling, so how fast its form arises is unknown, and charge 0 wasn't started from it. A formation energy has the Fermi level at the conduction edge, counts O from ½O₂ and H from ½H₂ at rest, and has Kumagai and Oba's correction for a charge's images. A level (q/q′) is the Fermi level at which those charges tie. Levels are counted from the same method's conduction edge in the perfect cell, with its atoms at rest, so a negative one is in the gap and a positive one in the band. That edge is at Γ, from a 2×2×2 mesh. Electrons that spread over more than a quarter of the atoms are the band's, and give no value. Atoms' shares and charges, lengths and harmonic wavenumbers are r²SCAN's. A free energy adds the ideal gas and three modes for each atom that comes or goes, and no other change in the film's vibrations or edges. To see whether the glass itself had relaxed, each full shell's form was undone, with any missing O put back in the best of up to 25 holes. A form one hop away wasn't, and may include such a gain. It's the end of one of the lowest few hops, and others may end lower. A metal counts as bonded to O and to H within 2.65 and 2.45 Å for In and 2.15 and 1.95 Å for Si. A bond to O is broken or made if it passes that by 0.15 Å on both sides. Coordinates are in Å from the O, the vacant site, the H or the middle of two H.", "film's_making": "The film is modelled by 6 cubic and periodic cells of 152 atoms, with no surface and no hydrogen of their own. They're fully oxidised (In at +3, Si at +4), so no cation dopes them, and they have no carriers. A learned potential cooled each from a melt, at 30 K/ps from 1,900 to 700 K, at no pressure. Its cations began mixed at random, and cells so small can't show whether they would separate. 1 more of this film's cells was dropped for beginning to crystallise. r²SCAN relaxed the cells to zero pressure, though a cube keeps a shear stress, mostly of 1 to 2 GPa, and aged them: it put a vacancy (neutral, and +2) or a proton at each O, or a hydride beside each metal atom, relaxed, undid that and relaxed again, and kept forms that were over 0.04 eV lower with no O–O or metal–metal bond. A wider search can still find lower ones. A sputtered or ALD film isn't made so, and its structure may differ.", "known_errors": "A random sample of defects was repeated, across some tens of amorphous oxides of In or Sn with various other cations. At the same structures, 34 r²SCAN levels differed in VASP by 0.03 eV, and 70 formation energies by 0.05 (root mean squares; 2 and 4% of the gap). From each method's conduction edge, 136 levels lay on average 0.53 eV higher in r²SCAN than in the RPA with G₀W₀'s edge, and 0.38 higher in HSE06 (20 and 14% of G₀W₀'s gap). DD-PBE0's and HISS's differed from the RPA's by 2 and 4% of it (root mean squares), though their gaps are 19 and 23% wider. None of those was a one-electron level, or that of a hydroxyl's own search. At 16 sites in ten oxides with other cations than In, Ga and Zn, about 50% more starts were added to r²SCAN's search for a hydroxyl at −1. Fourteen kept their energy within 0.05 eV. One came out 0.09 eV higher, and one 0.74 lower, which lowers its level by about a third of r²SCAN's gap. The following tests are of the same methods in amorphous In–Ga–Zn oxides. At 34 sites r²SCAN's search was repeated with twice the effort and another seed. Of their 60 forms, 49 kept their energy within 0.05 eV. Seven came out lower, by up to 0.4 eV (about 30% of r²SCAN's gap), and four higher, by up to 0.75. Forms in five compositions were relaxed again in cells eight times as large, in r²SCAN at the lower cutoff and with no new search. Some bare vacancies then gave their electrons to the band, and fell by 0.4 to 1.5 eV (30% of r²SCAN's gap or more), so the small cell can hold forms that a film wouldn't. They were all three neutral ones whose filled level lay within 0.3 eV of the conduction edge, three of 13 from there to 0.7, and seven of nine at +1 within 0.6, but none of 13 deeper forms. With electrons kept at the defect, 39 levels moved by 0.05 eV (root mean square; 4% of that gap), and 81 formation energies by 0.06, but 20 others, in which more than five atoms move over 0.5 Å, by 0.18 (15%). Those tests were made before the hydroxyl was searched at −1. With about twice the starts its energy stayed within 0.05 eV at 17 of 24 sites, fell at six, by up to 0.3 eV (about 25% of r²SCAN's gap), and rose at one, by 0.4. A site then also starts from the whole cell's other minima, which lowered about one in eight, by a median of 0.3 eV and up to 1.2. Others may be missed by as much. In cells eight times as large, 20 forms with two electrons trapped beside one H were relaxed again too. Five of the nine whose filled level lay over r²SCAN's conduction edge or within 0.3 eV of it gave them to the band, but none of 11 deeper ones. With their electrons kept, their levels moved by 0.05 eV (root mean square; 3% of r²SCAN's gap). With the hydroxyl, 13 r²SCAN levels differed in VASP by 0.02 eV (2% of the gap), and 11 lay on average 0.57 eV over the RPA's, HSE06's 0.36 over, DD-PBE0's 0.04 under and HISS's 0.06 over (19, 12, 1 and 2% of G₀W₀'s gap). The correction for images puts its whole charge at the H, which by a model of two point charges lowers its level by about 0.02 eV.", "lab_check": "Nothing that this method gives for defects in this film has been checked against measurements. Against six measured amorphous oxides with Sn or Mg, HSE06's gaps were on average 31% too narrow, and HISS's and DD-PBE0's 12 and 15% off (root mean squares). What follows is of the same method in oxides of In, Ga and Zn alone. We found no measured thermodynamic level or formation energy of this defect in an amorphous film, so those and their trends with composition are unchecked. r²SCAN and HSE06 make H a shallow donor in crystalline ZnO, In₂O₃ and β-Ga₂O₃, as H or muonium is observed to be, while DD-PBE0 and HISS put its (+1/−1) level 0.3 eV under β-Ga₂O₃'s conduction edge. In dense amorphous InGaZnO₄ each method makes the lowest H⁺ stabler than the lowest H⁻ up to the conduction edge, in all eight cells, and in HSE06 no neutral atom was stable at any of 58 sites, as measured carriers and muons imply. A hydroxyl beside two trapped electrons, which was searched after that check, is stabler than the cell's lowest H⁺ at the edge in one of them in DD-PBE0 and HISS, and in none in r²SCAN or HSE06. With no bar set, H⁻'s filled level there (at the 50 or so sites where it stood out from the valence band) was on average 27% shallower in HSE06 than a measured state that grows with H but may be OH's, and 3 to 6% deeper in HISS and DD-PBE0. Five of hydrogen's harmonic wavenumbers in crystalline ZnO and In₂O₃ were 5.3% from measured ones in r²SCAN (root mean square, with the stretches' anharmonicity taken out), which just misses our bar of 5%. HSE06's gap of amorphous InGaZnO₄ is 21% under measured ones, and DD-PBE0's and HISS's are 8 to 9% over.", "cell": {"atoms": "In56 Si4 O92", "side_Å": 12.67, "film's_density_g/cm³": 6.66}, "site": "cell 5, site 80, an O that was chosen at random, apart from its cell's others", "cell's_gap_eV": {"r²SCAN": 1.08, "HSE06": 2.08, "DD-PBE0": 2.79, "HISS": 3.02, "HSE06, relaxed": 2.14}, "calculated_static_permittivity_in_the_correction": 15.2, "charges": [{"charge": "+1", "starting_structures": "54, of which 12 went to another place or bonding", "hydrogen_is": "a hydroxyl", "hydrogen": [{"nearest_O_Å": 1.013, "next_O_Å": 1.56, "between_those_O_Å": 2.56, "nearest_O's_metals": "In at 2.15 Å (6 O), In at 2.15 Å (6 O), In at 2.62 Å (5 O)", "Bader_charge_e": 0.63}], "from_the_chosen_site_Å": 3.72, "film's_change": {"furthest_move": "O by 0.53 Å", "move_over_0.5_Å": "1 O"}, "atoms_within_3.5_Å_xyz": "H 0.00 0.00 0.00; O 0.72 0.20 0.69; O -1.31 -0.26 -0.80; In -0.70 1.13 2.00; In 2.22 -1.14 -0.09; O 0.67 -2.32 -1.14; Si -2.76 0.02 -0.14; O -1.03 2.61 0.35; O -2.66 0.49 1.41; O -0.94 -2.49 1.56; In -1.27 -2.05 -1.92; In 0.42 3.07 -1.15; O 2.21 2.67 0.14", "H's_wavenumbers_cm⁻¹": [2786, 1342, 813], "formation_energy_eV": {"r²SCAN": -1.3, "HSE06": -1.19, "DD-PBE0": -0.88, "HISS": -0.87, "HSE06, relaxed": -1.18}, "of_which_the_images'_correction_in_r²SCAN_eV": 0.1, "to_add_for_a_free_energy_eV": {"for its H, against 0.05 bar of H₂": {"250 °C": 0.55}}}, {"charge": "0", "searched_without": "any start from the hydroxyl beside trapped electrons, which with one electron may be a form too, and the lowest", "starting_structures": "2, of which 2 gave electrons to the conduction band", "no_form": "r²SCAN found none here, and the hybrids weren't tried."}, {"charge": "−1", "searched_as": "H⁻ on metal", "starting_structures": "45, of which 6 went to another place or bonding and 18 gave electrons to the conduction band", "hydrogen_is": "H on metal", "hydrogen": [{"nearest_O_Å": 2.35, "its_metals": "In at 1.74 Å (5 O), In at 2.45 Å (5 O)", "Bader_charge_e": -0.39}], "from_the_chosen_site_Å": 2.52, "film's_change": {"furthest_move": "O by 1.47 Å", "move_over_0.5_Å": "2 O", "bonds_made": "3 In–O"}, "atoms_within_3.5_Å_xyz": "H 0.00 0.00 0.00; In -0.95 -1.31 -0.63; O -0.88 2.15 -0.37; In 1.32 -0.83 1.89; O 1.10 1.22 1.86; O 0.94 -2.26 0.51; Si -0.95 1.52 -1.87; O -1.85 0.14 -1.99; O 0.54 1.22 -2.41; In 1.19 2.55 0.06; O -0.90 -1.48 2.24; Si -2.24 -0.57 1.98; O -2.04 1.03 2.03; O -2.92 -0.96 0.55; O 0.18 -2.24 -2.26; O 2.92 1.72 -0.69", "H's_wavenumbers_cm⁻¹": [1739, 888, 470], "highest_filled_Kohn–Sham_level_with_over_8%_on_H,_where_near_or_over_the_valence_edge_eV": {"r²SCAN": -0.89, "HSE06": -1.71, "DD-PBE0": -2.41, "HISS": -2.54, "HSE06, relaxed": -1.78}, "formation_energy_eV": {"r²SCAN": 1.8, "HSE06": 1.72, "DD-PBE0": 1.4, "HISS": 1.39, "HSE06, relaxed": 1.68}, "of_which_the_images'_correction_in_r²SCAN_eV": 0.06, "to_add_for_a_free_energy_eV": {"for its H, against 0.05 bar of H₂": {"100 °C": 0.3}}}, {"charge": "−1", "searched_as": "a hydroxyl beside two trapped electrons", "starting_structures": "91, of which 66 gave electrons to the conduction band, 5 went to another place or bonding and 3 trapped their charge elsewhere in the film. The structure given was relaxed from a minimum of another search in this cell", "hydrogen_is": "a hydroxyl", "hydrogen": [{"nearest_O_Å": 0.996, "next_O_Å": 1.74, "between_those_O_Å": 2.73, "nearest_O's_metals": "In at 2.18 Å (6 O), In at 2.20 Å (6 O), In at 2.29 Å (3 O)", "Bader_charge_e": 0.59}], "trapped_electrons": {"of_the_highest_filled_level": "In with 3 O has 23% (and gains 0.70 e), In with 4 O has 13% (and gains 0.39 e)", "closest_of_those_metals": "In–In at 2.77 Å, against 3.14 in the perfect film"}, "from_the_chosen_site_Å": 2.67, "film's_change": {"furthest_move": "O by 2.48 Å", "move_over_0.5_Å": "3 O and 2 In", "bonds_broken": "4 In–O", "bonds_made": "3 In–O"}, "atoms_within_3.5_Å_xyz": "H 0.00 0.00 0.00; O -0.49 0.81 -0.30; O 0.85 -1.47 0.35; In -2.15 -0.37 -1.12; In 1.95 -0.73 -1.42; In 0.98 -0.60 2.27; O -0.51 -0.91 -2.43; In 1.04 1.87 -1.64; In -1.47 1.81 1.38; O -0.99 0.04 2.53; O 1.98 1.15 1.55; O -2.09 -2.02 0.19; O -3.15 0.63 0.67; In -0.46 -3.23 0.82; O 0.26 2.96 1.71", "H's_wavenumbers_cm⁻¹": [3073, 1142, 1070], "trapped_electrons'_Kohn–Sham_level_eV": {"r²SCAN": -0.18, "HSE06": -0.7, "DD-PBE0": -1.37, "HISS": -1.22, "HSE06, relaxed": -0.81}, "formation_energy_eV": {"r²SCAN": 1.2, "HSE06": 0.97, "DD-PBE0": 0.66, "HISS": 0.67, "HSE06, relaxed": 0.92}, "of_which_the_images'_correction_in_r²SCAN_eV": 0.08, "to_add_for_a_free_energy_eV": {"for its H, against 0.05 bar of H₂": {"100 °C": 0.45}}, "relaxed_at_+1,_in_r²SCAN_at_the_lower_cutoff": {"over_the_form_given_at_+1_eV": 1.68, "film's_furthest_atom_from_its_first_place_Å": 2.25}}], "level_(+1/−1)_from_the_conduction_edge_eV": {"r²SCAN": 1.25, "HSE06": 1.08, "DD-PBE0": 0.77, "HISS": 0.77, "HSE06, relaxed": 1.05}, "that_level_with_each_form_at_−1_eV": {"searched as H⁻ on metal": {"r²SCAN": 1.55, "HSE06": 1.46, "DD-PBE0": 1.14, "HISS": 1.13, "HSE06, relaxed": 1.43}, "searched as a hydroxyl beside two trapped electrons": {"r²SCAN": 1.25, "HSE06": 1.08, "DD-PBE0": 0.77, "HISS": 0.77, "HSE06, relaxed": 1.05}}, "stable_charge_at_the_conduction_edge,_before_any_hop": {"r²SCAN": "+1", "HSE06": "+1", "DD-PBE0": "+1", "HISS": "+1", "HSE06, relaxed": "+1"}, "those_methods_agree_on_it": true, "notes": ["At charge +1, it settled outside the places or the bonding that were searched, and the values are for where it went.", "In the second form at −1, in r²SCAN, the highest filled level lies over the conduction edge or within 0.3 eV of it, so in a larger cell the band may take its electrons.", "In the second form at −1, the film doesn't go back once the defect is undone, but in r²SCAN stays 1.46 eV over where it began."], "note_on_the_runs": "A run of rough relaxations has up to four, with the time of all and the steps of the longest.", "run_times": ["rough r²SCAN relaxations of a search, in our DFT code, 59 runs (152 to 153 atoms): 57 to 1,613 s each on 4 vCPUs (AMD EPYC, Intel Xeon).", "relaxations with a learned potential, and not DFT, 2 runs (153 atoms): 6 to 8 s each on one shared H100.", "r²SCAN relaxation and single point, in our DFT code, 5 runs (152 to 153 atoms): 148 to 230 s each on 8 vCPUs (AMD EPYC, Intel Xeon).", "single points in HSE06, DD-PBE0, HISS, with the search for lower states, in our DFT code, 3 runs (153 atoms): 42 to 59 s each on one H100.", "HSE06 relaxation and single point, in our DFT code, 3 runs (153 atoms): 22 to 30 s each on one H100.", "r²SCAN force constants by finite differences, in our DFT code, 3 runs (153 atoms): 156 to 296 s each on 8 vCPUs (AMD EPYC).", "the molecule H₂ in each method, in our DFT code (2 atoms): 55 s on one H200.", "single points in HSE06, DD-PBE0, HISS, with the search for lower states, in our DFT code (152 atoms): 701 s on 16 vCPUs (AMD EPYC).", "HSE06 relaxation and single point, in our DFT code (152 atoms): 442 s on 16 vCPUs (AMD EPYC).", "single points in r²SCAN, HSE06, DD-PBE0, HISS, with the search for lower states, in our DFT code (152 atoms): 107 s on one H100.", "single points in HSE06, with the search for lower states, in our DFT code (152 atoms): 35 s on one H100."]}